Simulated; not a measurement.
{"formula": "Ca2HfS4", "space_group": "Pbam", "property": "elastic stiffness", "method": {"name": "r²SCAN, from the stresses under strains of about 1% with the atoms relaxed, at 0 K", "program": "dft", "known_error": "In our tests of r²SCAN on semiconductors and insulators without moments, the bulk modulus was typically 6% from the measured one (167 crystals), and the shear modulus 4%, mostly too high (57)."}, "notes": ["The constants are the independent ones, in Voigt's notation, with x along a and y in the plane of a and b.", "The first three moduli are a polycrystal's, as Hill's means of Reuss's and Voigt's bounds, and they give the sound speeds and the Debye temperature. The hydrostatic bulk modulus is a single crystal's, in the limit of zero pressure. The minimum conductivity is Cahill's estimate of what vibrations alone would carry in the same solid fully disordered, at high temperature, and isn't the crystal's.", "An elastically stable crystal can still have unstable vibrations.", "The values leave out spin–orbit coupling.", "The remaining notes are on the crystal's structure and ground state.", "The gap in r²SCAN is typically 20 to 30% too narrow, by our tests."], "caution": "The crystal's structure or ground state is in some doubt; see the notes after the results.", "structure": {"cell": {"a": 6.993, "b": 11.729, "c": 3.864}, "sites": [["Ca", "4g", 0.0939, 0.3171, 0], ["Hf", "2b", 0, 0, 0.5], ["S", "4g", 0.2357, 0.0458, 0], ["S", "4h", 0.1208, 0.7979, 0.5]], "relaxed_in": "r²SCAN", "starting_structure": "a calculated one from the Alexandria database"}, "values": {"bulk_modulus_GPa": 63.7, "shear_modulus_GPa": 33.6, "young_modulus_GPa": 85.7, "poisson_ratio": 0.28, "elastically_stable": true, "elastic_constants_GPa": {"C11": 107, "C12": 50.5, "C13": 35.0, "C22": 81.0, "C23": 45.4, "C33": 129, "C44": 41.8, "C55": 35.9, "C66": 35.7}, "density_g_per_cm3": 4.05, "hydrostatic_bulk_modulus_GPa": 63.1, "bulk_modulus_bounds_GPa": [63.1, 64.2], "shear_modulus_bounds_GPa": [32.2, 35.0], "universal_anisotropy_index": 0.46, "bulk_over_shear_modulus": 1.9, "young_moduli_along_x_y_z_GPa": [74.8, 50.0, 103], "linear_compressibilities_along_x_y_z_per_TPa": [4.65, 7.23, 3.96], "longitudinal_sound_speed_km_per_s": 5.17, "transverse_sound_speed_km_per_s": 2.88, "mean_sound_speed_km_per_s": 3.21, "debye_temperature_K": 337, "minimum_lattice_thermal_conductivity_W_per_m_K": 0.76}, "ground_state": {"method": "r²SCAN", "program": "dft", "energy_above_hull_meV_per_atom": 24, "magnetic_order": "none"}, "notes_on_the_results": {"notes": ["The remaining notes are on the crystal's structure and ground state.", "Another structure of this formula, one built by analogy with a form of Sc₂HfS₄, in space group Cmmm, lies 20 meV per atom below the crystal."]}, "run_times": {"this_property": ["r²SCAN relaxation in a fixed cell for the elastic constants, 7 runs (14 atoms, 60 k-points): from 8 s to 15 s (both of those: 4 steps) on 16 vCPUs, summing to 74 s."]}}